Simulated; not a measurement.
{"formula": "BaWO4", "space_group": "I4_1/a", "property": "thermal expansion", "method": {"name": "the quasi-harmonic approximation to first order (Grüneisen's relation), by finite displacements in r²SCAN", "program": "The DFT code for the forces and stresses, with our own scripts for the phonons and their sums", "known_error": "In our test of r²SCAN on 31 insulators without moments, mostly simple and all bonded in three dimensions, the mean coefficient near 300 K was typically 9% from the measured one, and nine in ten were within 20%, while the seven whose axes were compared, all uniaxial, were typically 1 × 10⁻⁶/K off along an axis and 4 at worst, which a crystal that expands more may exceed."}, "notes": ["The phonons are frozen waves at 2 special wavevectors, in supercells of up to 24 atoms, with the crystal pulled and pushed by up to 0.8%.", "The modes and the stiffness are kept as at 0 K, so above 300 K a real crystal's coefficient usually rises further than these do.", "The full quasi-harmonic approximation, which lets the crystal soften as it swells, tends to overshoot in insulators. Here the full approximation takes each frequency as a straight line in the strain. In our test on seven cubic crystals, a fifth to a third of its rise over the first-order value came from that simplification.", "In our test, a finer set of wavevectors typically moved the Grüneisen parameter of a group of modes by under 0.1, but by up to 0.4, and its mean frequency by up to 6%.", "The listed modes are at the volume of 0 K, and their Grüneisen parameters are for pressure from all sides. A single mode's is less sure than a group's, above all at a low frequency.", "Left out are defects, melting and other changes of phase, and any anharmonicity beyond the modes' shift with strain.", "A mean coefficient is over the directions, and at one temperature unless a range is named. The bulk moduli are Reuss's bound. Those at 0 and 300 K are the static lattice's at those temperatures' volumes, so they have only the softening that comes from swelling. The modes are grouped by frequency, and their Grüneisen parameters are weighted by heat capacity. Those, the thermal pressures and any compliances are at the volume of 0 K with zero-point motion, and the mean coefficient is the thermal pressure over three times the modulus there.", "Wavevectors q are in the reciprocal axes of the conventional cell.", "The values leave out spin–orbit coupling.", "The remaining notes are on the crystal's structure and ground state.", "In a wide-gap oxide of Ti, V, Nb, Ta, Mo or W, the gap in r²SCAN is typically 0 to 15% below the measured edge of absorption, by our tests."], "caution": "Some of these results are doubtful; see the notes after them.", "values": {"mean_linear_expansion_at_300_K_1e-6_per_K": 11.5, "expansion_by_axis_at_300_K_1e-6_per_K": {"a": 6.2, "b": 6.2, "c": 22}, "thermal_pressure_by_axis_at_300_K_MPa_per_K": {"a": 1.9, "b": 1.9, "c": 2.4}, "compliances_at_0_K_per_TPa": {"S11 + S12": 9.22, "S13": -4.72, "S33": 16.7}, "mean_linear_expansion_by_temperature_1e-6_per_K": {"100 K": 8.1, "200 K": 10.6, "300 K": 11.5, "400 K": 11.9, "500 K": 12.1, "700 K": 12.4, "1000 K": null, "1300 K": null}, "mean_linear_expansion_from_300_to_1000_K_1e-6_per_K": null, "fully_quasi_harmonic_expansion_at_300_K_1e-6_per_K": 12.2, "mean_gruneisen_parameter_at_300_K": 1.11, "mean_frequency_by_third_of_the_modes_cm-1": {"lowest": 87, "middle": 244, "highest": 689}, "gruneisen_parameter_by_third_of_the_modes": {"lowest": 1.6, "middle": 0.9, "highest": 0.5}, "part_of_mean_expansion_by_third_of_the_modes_1e-6_per_K": {"lowest": 7.0, "middle": 3.6, "highest": 0.9}, "thermal_pressure_at_300_K_MPa_per_K": 2.1, "zero_point_swelling_percent_of_volume": 0.54, "volume_at_300_K_Å3_per_atom": 17.05, "density_at_300_K_g_per_cm3": 6.25, "static_bulk_modulus_GPa": 63, "bulk_modulus_at_0_K_GPa": 62, "bulk_modulus_at_300_K_GPa": 60, "heat_capacity_at_constant_pressure_at_300_K_J_per_K_mol_atoms": 19.6, "specific_heat_at_300_K_J_per_g_K": 0.305, "calculated_wavevectors": [{"at": "q = (1/2, 0, 1/2)", "percent_of_zone": 50.0, "modes_as_cm-1_and_gruneisen_parameter": [[50, -0.2], [58, 1.5], [65, 1.8], [70, 1.7], [77, 0.7], [84, 1.9], [96, 2.0], [96, 2.5], [103, 2.7], [103, 2.6], [123, 2.4], [126, 1.6], [152, 2.0], [154, 1.1], [169, 0.7], [176, 0.62], [181, 2.01], [200, 1.43], [277, -0.01], [308, 0.47], [316, 0.48], [328, 0.55], [328, 0.64], [343, 0.39], [356, 0.64], [360, 0.51], [366, 0.69], [367, 0.64], [801, 0.27], [801, 0.26], [812, 0.28], [812, 0.24], [830, 0.28], [890, 0.28], [936, 0.24], [937, 0.25]]}, {"at": "q = (1/2, 1/2, 0)", "percent_of_zone": 50.0, "modes_as_cm-1_and_gruneisen_parameter": [[51, -0.3], [51, -0.3], [66, 0.4], [66, 0.4], [81, 1.2], [81, 1.2], [86, 2.1], [86, 2.1], [106, 2.3], [106, 2.3], [124, 2.9], [124, 2.9], [151, 0.8], [151, 0.8], [171, 1.41], [171, 1.41], [187, 2.01], [187, 2.01], [289, 0.23], [289, 0.23], [321, 0.55], [321, 0.55], [345, 0.46], [345, 0.46], [354, 0.6], [354, 0.6], [369, 0.61], [369, 0.61], [807, 0.27], [807, 0.27], [819, 0.24], [819, 0.24], [849, 0.28], [849, 0.28], [936, 0.24], [936, 0.24]]}]}, "measured": ["The measured bulk modulus is 57 GPa, by high-pressure x-ray diffraction, on a powder (Panchal et al., arXiv:cond-mat/0310236, 2003).", "Measured: bulk modulus 57 GPa (scheelite, powder x-ray diffraction under pressure).", "Measured: bulk modulus 52 GPa (scheelite, 300 K, powder x-ray diffraction under pressure).", "Measured: density 6.35 g/cm³ (tetragonal).", "Measured: density 6.4 g/cm³ (tetragonal).", "Measured: heat capacity 133.8 J/(mol K) (298 K).", "Measured: linear thermal expansion coefficient 4.8 10⁻⁶/K (single crystal, in the basal plane, 298.15 to 573.15 K).", "Measured: linear thermal expansion coefficient 4.43 10⁻⁶/K (scheelite, in the basal plane, 303 K, X-ray powder diffraction).", "Measured: linear thermal expansion coefficient 23 10⁻⁶/K (tetragonal, along c).", "Measured: linear thermal expansion coefficient 18.35 10⁻⁶/K (scheelite, along c, 303 K, X-ray powder diffraction).", "Measured: linear thermal expansion coefficient 10.95 10⁻⁶/K (single crystal, in the basal plane, 303.15 to 1423.15 K, dilatometry)."], "structure": {"origin_choice": 2, "cell": {"a": 5.644, "c": 12.683}, "sites": [["Ba", "4a", 0, 0.25, 0.125], ["W", "4b", 0, 0.25, 0.625], ["O", "16f", 0.125, 0.0197, 0.7036]], "relaxed_in": "r²SCAN", "starting_structure": "a calculated one from the Materials Project"}, "ground_state": {"method": "r²SCAN", "program": "dft", "energy_above_hull_meV_per_atom": 0, "magnetic_order": "none"}, "notes_on_the_results": {"notes": ["The wavevectors were chosen by the learned potentials PET-OMAD and PET-MAD, which give 11.4 and 9.8 × 10⁻⁶/K for the mean coefficient at 300 K, on structures that the potentials relaxed and DFT didn't. To judge by them, this set may miss the mean coefficient by 0.5 × 10⁻⁶/K, and an axis by 0.8.", "By 1000 K its length along an axis has changed by over 1.7%, beyond which this first-order theory isn't trusted. At face value, and if the crystal stays solid, its mean coefficients in 10⁻⁶/K are 12.5 at 1000 K, 12.6 at 1300 K and an average of 12.2 from 300 to 1000 K, none of which is counted as a result.", "Modes with a negative Grüneisen parameter cancel 1% of what the rest adds to the mean coefficient.", "In DFT the crystal has no imaginary mode at the wavevectors that were calculated for these numbers, near the volume that zero-point motion gives it. It is stable throughout the zone in the learned potentials PET-OMAD, PET-MAD and PET-OMat, on structures that the potentials relaxed and DFT didn't.", "A separate calculation of its harmonic spectrum, by frozen waves, found no imaginary mode at its own wavevectors.", "The remaining notes are on the crystal's structure and ground state.", "The crystal's relaxation began in space group C2/c with 12 atoms in the primitive cell, and ended within 0.03 Å of the higher symmetry of space group I4_1/a."]}, "run_times": {"this_property": ["The learned potential PET-OMAD, relaxation, and quasi-harmonic phonons in supercells (12-atom unit cell): 79 s on 4 vCPUs (AMD EPYC).", "The learned potential PET-MAD, relaxation, and quasi-harmonic phonons in supercells (12-atom unit cell): 2.5 min on 4 vCPUs (AMD EPYC).", "The learned potential PET-OMat, relaxation, and quasi-harmonic phonons in supercells (12-atom unit cell): 78 s on 4 vCPUs (Intel Xeon).", "r²SCAN single point, 124 runs: from 7 s (12 atoms, 128 k-points) to 33 s (24 atoms, 3×3×3 k-mesh) on 4 vCPUs (AMD EPYC), summing to 47 min.", "Together these used 3.5 vCPU-hours."]}}